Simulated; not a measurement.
{"formula": "In2GaAs3", "space_group": "I-4m2", "property": "lattice thermal conductivity", "of": {"temperature_K": 300}, "method": {"name": "the phonons' Boltzmann equation with three-phonon, four-phonon and isotope scattering, and wave-like tunnelling between branches, on forces from r²SCAN+rVV10", "program": "The DFT code, phono3py 4.13 and FourPhonon 1.3, with our own scripts for the force constants", "known_error": "In our test of r²SCAN near 300 K on 44 crystals that are bonded in three dimensions, it lay typically 13% above single crystals' measured values and 50% above polycrystals', and one in ten was off by a factor of 2."}, "notes": ["In and Ga are ordered here on sites with like surroundings, over which a real sample may mix them at random. The conductivity is the ordered model's. Scattering by disorder is left out, so the disordered alloy's may be several times lower, above all where it mixes unlike masses.", "The conductivity is a mean over directions, for the perfect lattice as it is at 0 K, whether or not that survives to this temperature.", "The force constants were fitted to the forces in 156 randomly displaced supercells, without the long-range forces of Born charges, for which the crystal's gap in r²SCAN+rVV10 is too narrow.", "The strongest bonds set the cubic forces' share, which says little of a loosely held atom.", "The carriers' medians are weighted by the heat that each mode carries, and that of the free path needn't be the product of the other two. These medians follow whichever modes still carry the heat, so more scattering can raise them.", "Branches are counted from the lowest at each wavevector.", "The phonons' mesh has 1,734 wavevectors, and a listed mode's share of the heat is that of all its equivalent wavevectors together. The modes nearest Γ also stand for the longer waves that the mesh misses, so their shares, and those of the lowest frequencies, depend on the mesh. The four-phonon rates are sampled at random, so the lifetime and share of a mode that is scattered mostly that way can be far off.", "Tunnelling between branches is in the conductivity, and is left out of the shares of the heat and of the medians.", "The grains' walls are taken to scatter every phonon. The values by axis within one grain have the bulk crystal's tunnelling.", "An element's sites are numbered in the order in which the structure lists them.", "Wavevectors q are in the reciprocal axes of the conventional cell."], "caution": "The crystal's structure or ground state is in some doubt; see the notes after the results.", "structure": {"cell": {"a": 4.19, "c": 17.892}, "sites": [["In", "4e", 0, 0, 0.3373], ["Ga", "2a", 0, 0, 0], ["As", "2c", 0, 0.5, 0.25], ["As", "4f", 0, 0.5, 0.5748]], "relaxed_in": "r²SCAN+rVV10", "starting_structure": "a calculated one from the Materials Project"}, "values": {"conductivity_W_per_m_K": 16, "conductivity_by_axis_W_per_m_K": {"a": 18, "b": 18, "c": 13}, "isotopically_pure_conductivity_W_per_m_K": 16, "conductivity_in_100_nm_grains_W_per_m_K": 6.2, "conductivity_by_axis_within_one_100_nm_grain_W_per_m_K": {"a": 7.2, "b": 7.2, "c": 4.3}, "frequency_below_which_heat_is_carried_in_100_nm_grains_cm-1": {"50%": 56, "90%": 130}, "percent_of_heat_by_the_lowest_three_branches_in_100_nm_grains": 50, "lattice_thermal_diffusivity_mm2_per_s": 11, "isochoric_heat_capacity_MJ_per_m3_K": 1.5, "heat_carriers": {"median_free_path_nm": 230, "median_speed_km_per_s": 2.2, "median_lifetime_ps": 93, "percent_of_heat_capacity_that_carries_half_the_heat": 1.1}, "frequency_below_which_heat_is_carried_cm-1": {"50%": 38, "90%": 97}, "percent_of_heat_by_frequency_cm-1": {"0 to 20": 15, "20 to 40": 37, "40 to 60": 28, "60 to 80": 7, "80 to 100": 5, "100 to 120": 3, "120 to 140": 3, "over 140": 3}, "percent_of_heat_by_branch": {"1": 28, "2": 24, "3": 21, "4": 7, "5": 4, "6": 3, "7 to 18": 13}, "modes_that_carry_the_most_heat": [{"branch": 3, "at": "q = (1/17, 0, 0)", "equivalent_wavevectors": 4, "frequency_cm-1": 22, "speed_km_per_s": 4.5, "lifetime_ps": 370, "percent_of_heat": 4.5}, {"branch": 3, "at": "q = (1/17, 1/17, 0)", "equivalent_wavevectors": 4, "frequency_cm-1": 29, "speed_km_per_s": 4.2, "lifetime_ps": 330, "percent_of_heat": 3.2}, {"branch": 1, "at": "q = (1/17, 0, 0)", "equivalent_wavevectors": 4, "frequency_cm-1": 9, "speed_km_per_s": 1.9, "lifetime_ps": 1200, "percent_of_heat": 2.5}, {"branch": 2, "at": "q = (1/17, 0, 0)", "equivalent_wavevectors": 4, "frequency_cm-1": 13, "speed_km_per_s": 2.7, "lifetime_ps": 530, "percent_of_heat": 2.3}, {"branch": 3, "at": "q = (0, 0, 1/3)", "equivalent_wavevectors": 2, "frequency_cm-1": 26, "speed_km_per_s": 4.2, "lifetime_ps": 290, "percent_of_heat": 2.2}, {"branch": 1, "at": "q = (1/17, 0, 1/3)", "equivalent_wavevectors": 8, "frequency_cm-1": 16, "speed_km_per_s": 2.1, "lifetime_ps": 370, "percent_of_heat": 2.1}, {"branch": 3, "at": "q = (2/17, 1/17, 0)", "equivalent_wavevectors": 8, "frequency_cm-1": 45, "speed_km_per_s": 4.0, "lifetime_ps": 140, "percent_of_heat": 2.0}, {"branch": 1, "at": "q = (2/17, 1/17, 1/3)", "equivalent_wavevectors": 16, "frequency_cm-1": 24, "speed_km_per_s": 2.2, "lifetime_ps": 220, "percent_of_heat": 2.0}], "heat_capacity_weighted_anharmonic_linewidth_percent_of_frequency": 0.87, "cubic_forces_at_classical_thermal_displacements_percent_of_harmonic": 17, "four_phonon_percent_of_heat_carrying_phonons_scattering": 17, "tunnelling_percent_of_conductivity": 1}, "ground_state": {"method": "r²SCAN+rVV10", "program": "dft", "energy_above_hull_meV_per_atom": 21, "magnetic_order": "none"}, "notes_on_the_results": {"notes": ["The conductivity would be 27% higher without four-phonon scattering, and 2% lower in the relaxation-time approximation.", "Our own correction for the longest sound waves, which phono3py's mesh samples poorly, gives 11% of the conductivity.", "By the fitted force constants, the lowest optical mode at Γ is 51 cm⁻¹, moving the atoms mostly perpendicular to c, with 66% of its kinetic energy on In and 32% on As (19% on As1 and 13% on As2); and the lowest mode of the waves that double the cell, at the zone-boundary point q = (0, 0, 1), is 41 cm⁻¹, moving the atoms mostly perpendicular to c, with 45% of its kinetic energy on In, 39% on As (36% on As2) and 16% on Ga.", "A separate calculation of its harmonic spectrum, by frozen waves, found no imaginary mode at its own wavevectors.", "The remaining notes are on the crystal's structure and ground state.", "In r²SCAN+rVV10, a gap as narrow as this crystal's is often half the real one, or less."]}, "run_times": {"this_property": ["Drawing of randomly displaced supercells: 1 s on 4 vCPUs (AMD EPYC).", "r²SCAN+rVV10 single point, 160 runs: from 13 s (18 atoms, 36 k-points) to 53 s (30 atoms, 4×4×4 k-mesh) on 16 vCPUs (AMD EPYC), summing to 58 min.", "phono3py and FourPhonon, phonon Boltzmann transport with three-phonon scattering and randomly sampled four-phonon processes, after a fit of force constants to given forces (6 atoms, 1,734 three-phonon q-points): 3.3 min on 16 vCPUs (AMD EPYC).", "Together these used 16 vCPU-hours."]}}